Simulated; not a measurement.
{"material": "amorphous SiO₂/largely crystalline HfO₂ with an oxide layer of 50% Ba and 50% Sc", "family": "dipole layers between amorphous silica and largely crystalline hafnia", "design": {"dopant": "Sc", "codopant": "Ba", "share": 50}, "added_cations_1e14_per_cm2": {"Ba": 3.63, "Sc": 3.63}, "method": "Learned potentials made this structure. NEP89 quenched the two films, and PET-MAD relaxed them, and then, with every mass set to 25 u, melted the middle of the stack at 5000 K, held it at 3200 K for 4.5 ps, cooled it to 1400 K in 9 ps and then to 100 K, and relaxed it. r²SCAN at 500 eV (PAW, Γ point, dipole correction) then relaxed it for up to 12 steps, towards 0.12 eV/Å. Atoms tagged 0 stayed where the potentials put them, and those tagged 2 moved as one body. The undoped stacks' and crystalline oxides' values were calculated beforehand in the DFT code, with the same PAW files. A threshold shift is the vacuum step of a blank, which is the same stack with a layer of HfO₂, less this stack's.", "check_against_measurements": "This method missed its check: for six elements, differences between mean shifts were 0.32 V off, where 0.25 was allowed and predicting no change gives 0.44. That supports a large change's direction, and not its size. The other quantities are unchecked. No measured shift was compared for Ba. Measured with Sc alone, in other stacks: −0.05 V for a whole film of its oxide, with fixed charge taken out (Adachi et al., ECS Transactions 11(4), 157, 2007).", "limits": "There is no silicon channel, gate metal or fixed charge, and the layer was put at the interface by hand. The potentials have no explicit long-range electrostatics. PET-MAD's energies favour large dipoles more than r²SCAN's do, so it probably exaggerates differences between layers. The slab's free faces can set its gap. The melt's height is fixed by an assumed volume for each oxide, which the added thickness mostly repeats.", "note": "This is one small glass. Its step scatters from glass to glass by 0.6 to 1.2 V, depending on the layer, so only the mean of many is a prediction. A state's shares are as the DFT code divides it among the atoms, and another division would give other shares.", "zero_of_the_shifts": "The blank only adds HfO₂ to HfO₂, which should shift nothing, yet its vacuum step lies 0.26 ± 0.05 V from that of the stack with no layer, for an unknown cause. So the zero of these shifts is unsure by about that much, and those from the blank were mostly more negative than the measured ones.", "threshold_shift_of_all_cells_V": {"mean": -0.88, "standard_error": 0.081, "cells": 128, "mean_from_the_stack_with_no_layer": -0.615}, "r2SCAN": {"vacuum_step_hafnia_less_silica_eV": 0.752, "slab_gap_eV": 3.397, "highest_filled_state_shares": {"Si": 0.0, "O": 0.95, "Hf": 0.05, "Sc": 0.0, "Ba": 0.0}, "lowest_empty_state_shares": {"Si": 0.36, "O": 0.62, "Hf": 0.0, "Sc": 0.0, "Ba": 0.02}, "threshold_shift_V": -1.373, "largest_force_left_eV_per_angstrom": 0.091, "dopants": {"Ba": {"effective_coordination_number": 5.93, "oxygen_bond_angstrom": 2.7, "share_of_its_oxygens_on_Si": 0.4, "share_of_its_oxygens_on_Hf": 0.56}, "Sc": {"effective_coordination_number": 4.41, "oxygen_bond_angstrom": 2.062, "share_of_its_oxygens_on_Si": 0.38, "share_of_its_oxygens_on_Hf": 0.56}}, "Si_O_Si_bridges": 44, "oxygens_on_one_Si": 8, "O_O_bonds": 0}, "structure_from_the_learned_potentials": {"cell_angstrom": [10.5, 10.5, 30.0], "elements": "Si O O Si Si O O O O Si O O O Si O Si O Si O O O O Si O Si Si Si Si O O Si O O O Si Si Si Si O O O O Si O O O Si O O O O O O O O Si O O O O O O O O O Si O Si O Si O Si O O O Hf O O Hf O Hf Hf Hf O O Hf Hf O Hf O O O Hf O Hf O O O O O Hf Hf O O Hf O Hf O O O O O O Hf Hf O O Hf O O O O O Hf O Hf O O O Hf O Hf O O O Hf Hf O O Hf O O O O O Sc O Ba O O O O O O Sc Ba Sc O Sc Ba O Ba", "tags": "011110101110101011011100011100110011010010000101001111111101111000100001212211212121211222211211112122212211112111122122121122222212211212112121111111111111111111", "positions_angstrom": [[6.169, 8.598, 8.868], [1.241, 10.018, 11.744], [9.528, 3.034, 10.25], [10.181, 9.902, 11.32], [8.419, 4.562, 13.759], [3.147, 6.063, 7.109], [3.215, 5.532, 11.592], [7.966, 6.501, 6.366], [5.558, 8.137, 10.31], [8.36, 8.782, 13.462], [9.168, 1.546, 16.399], [3.481, 0.656, 8.529], [4.98, 3.682, 11.257], [1.668, 5.991, 7.799], [6.952, 8.543, 12.558], [1.436, 3.488, 6.5], [3.632, 9.687, 13.506], [2.067, 9.915, 13.254], [7.749, 8.847, 9.059], [1.692, 3.039, 14.939], [4.893, 1.241, 10.578], [0.991, 6.311, 14.637], [9.06, 3.06, 6.846], [9.16, 4.525, 7.49], [2.323, 1.757, 8.716], [10.241, 3.858, 11.498], [4.618, 4.963, 12.224], [1.82, 6.06, 10.882], [2.502, 4.258, 5.487], [5.231, 5.897, 5.709], [8.721, 7.769, 9.79], [9.086, 4.69, 12.249], [0.892, 1.212, 9.238], [1.892, 6.64, 9.279], [6.449, 7.415, 11.486], [1.658, 2.348, 13.499], [6.396, 6.218, 6.853], [0.594, 7.349, 13.507], [6.425, 4.864, 7.79], [9.197, 1.808, 7.879], [5.649, 6.19, 12.116], [5.918, 7.503, 7.708], [6.14, 3.351, 7.213], [2.119, 2.193, 7.164], [5.834, 2.175, 8.283], [2.912, 2.795, 9.822], [3.899, 4.96, 6.136], [1.192, 7.06, 11.995], [10.445, 3.09, 5.905], [4.702, 3.563, 6.464], [5.507, 1.546, 13.802], [2.982, 2.388, 12.44], [0.824, 4.794, 10.782], [0.424, 2.78, 12.494], [6.085, 3.121, 15.822], [3.876, 2.494, 11.103], [4.8, 4.277, 13.715], [9.375, 0.516, 10.37], [7.493, 2.953, 6.33], [7.474, 5.751, 14.313], [7.823, 6.893, 10.813], [9.94, 8.523, 10.508], [1.545, 0.792, 13.915], [9.209, 6.753, 8.697], [0.376, 6.528, 6.878], [5.028, 0.92, 8.947], [9.15, 9.983, 12.614], [9.854, 1.72, 9.361], [5.696, 10.062, 8.447], [9.309, 6.097, 7.248], [1.32, 4.409, 7.86], [5.873, 3.061, 14.232], [7.321, 10.172, 22.696], [2.099, 6.394, 20.592], [2.067, 2.436, 24.461], [5.571, 3.808, 22.986], [3.724, 8.844, 18.682], [0.023, 5.954, 19.379], [3.823, 6.391, 24.089], [2.115, 8.917, 20.848], [2.071, 3.806, 22.988], [3.791, 7.543, 20.315], [9.07, 9.058, 22.988], [5.489, 8.895, 20.814], [5.574, 5.246, 24.512], [7.3, 2.016, 20.291], [0.447, 7.681, 20.348], [7.319, 7.646, 22.504], [0.323, 6.393, 24.089], [0.318, 7.645, 22.504], [9.071, 7.687, 24.462], [7.055, 1.019, 18.315], [2.133, 10.185, 18.962], [5.572, 10.496, 24.511], [2.026, 4.889, 19.173], [3.809, 0.928, 18.719], [5.471, 6.385, 20.562], [9.158, 4.065, 17.235], [2.068, 7.686, 24.464], [9.085, 3.571, 20.858], [2.07, 9.057, 22.99], [7.322, 6.393, 24.088], [3.816, 7.645, 22.505], [7.634, 5.971, 19.483], [0.321, 1.143, 24.086], [0.321, 10.17, 22.698], [0.265, 2.119, 20.464], [8.9, 6.953, 16.58], [5.594, 0.99, 20.43], [6.0, 5.603, 17.249], [0.317, 2.394, 22.502], [3.835, 3.607, 18.833], [1.255, 0.91, 17.574], [9.056, 4.649, 19.138], [7.15, 7.714, 20.336], [9.071, 10.496, 24.512], [3.814, 2.394, 22.502], [5.546, 4.97, 19.141], [0.322, 4.922, 22.699], [2.072, 10.495, 24.512], [2.107, 3.577, 20.858], [5.568, 2.438, 24.457], [3.732, 6.091, 18.758], [3.857, 2.23, 20.351], [2.074, 5.245, 24.513], [3.821, 1.144, 24.087], [9.068, 2.438, 24.458], [3.821, 4.921, 22.698], [5.568, 7.687, 24.46], [9.071, 3.808, 22.986], [9.456, 7.582, 13.419], [7.322, 1.144, 24.085], [3.82, 10.17, 22.698], [9.116, 1.063, 20.172], [6.88, 8.646, 18.565], [5.57, 9.058, 22.987], [5.516, 10.18, 18.656], [7.316, 2.397, 22.501], [5.531, 3.554, 20.832], [7.007, 6.706, 16.0], [9.072, 5.246, 24.512], [9.052, 8.443, 20.771], [7.322, 4.923, 22.696], [1.959, 1.033, 20.458], [7.719, 9.294, 14.826], [5.427, 9.694, 14.789], [0.435, 3.283, 18.86], [3.226, 6.952, 16.351], [1.236, 8.748, 14.019], [7.199, 3.488, 18.87], [5.458, 7.803, 15.349], [5.152, 10.357, 16.577], [1.484, 5.09, 17.204], [9.576, 4.208, 14.773], [10.286, 5.558, 16.11], [9.087, 9.688, 17.441], [0.262, 2.538, 16.758], [0.7, 8.754, 18.674], [7.625, 2.572, 17.03], [3.668, 2.118, 16.488], [7.327, 3.333, 13.473], [7.241, 1.299, 11.912]]}, "structure_after_r2SCAN": {"cell_angstrom": [10.5, 10.5, 30.0], "elements": "Si O O Si Si O O O O Si O O O Si O Si O Si O O O O Si O Si Si Si Si O O Si O O O Si Si Si Si O O O O Si O O O Si O O O O O O O O Si O O O O O O O O O Si O Si O Si O Si O O O Hf O O Hf O Hf Hf Hf O O Hf Hf O Hf O O O Hf O Hf O O O O O Hf Hf O O Hf O Hf O O O O O O Hf Hf O O Hf O O O O O Hf O Hf O O O Hf O Hf O O O Hf Hf O O Hf O O O O O Sc O Ba O O O O O O Sc Ba Sc O Sc Ba O Ba", "tags": "011110101110101011011100011100110011010010000101001111111101111000100001212211212121211222211211112122212211112111122122121122222212211212112121111111111111111111", "positions_angstrom": [[6.169, 8.598, 8.868], [1.175, 10.108, 11.612], [9.46, 3.071, 10.15], [10.112, 9.944, 11.259], [8.301, 4.692, 13.693], [3.147, 6.063, 7.109], [3.13, 5.596, 11.541], [7.966, 6.501, 6.366], [5.514, 8.134, 10.271], [8.271, 8.938, 13.389], [8.854, 1.784, 16.089], [3.481, 0.656, 8.529], [4.941, 3.771, 11.178], [1.668, 5.991, 7.799], [6.929, 8.626, 12.437], [1.436, 3.488, 6.5], [3.596, 9.8, 13.185], [2.027, 10.013, 13.084], [7.749, 8.847, 9.059], [1.515, 3.2, 14.699], [4.9, 1.294, 10.56], [0.852, 6.443, 14.544], [9.06, 3.06, 6.846], [9.16, 4.525, 7.49], [2.323, 1.757, 8.716], [10.115, 3.903, 11.421], [4.529, 5.04, 12.143], [1.737, 6.106, 10.866], [2.502, 4.258, 5.487], [5.231, 5.897, 5.709], [8.692, 7.754, 9.794], [8.905, 4.686, 12.131], [0.892, 1.212, 9.238], [1.892, 6.64, 9.279], [6.409, 7.444, 11.458], [1.544, 2.416, 13.331], [6.396, 6.218, 6.853], [0.508, 7.482, 13.421], [6.425, 4.864, 7.79], [9.197, 1.808, 7.879], [5.579, 6.246, 12.085], [5.918, 7.503, 7.708], [6.14, 3.351, 7.213], [2.119, 2.193, 7.164], [5.834, 2.175, 8.283], [2.94, 2.844, 9.738], [3.899, 4.96, 6.136], [1.106, 7.141, 11.925], [10.445, 3.09, 5.905], [4.702, 3.563, 6.464], [5.4, 1.667, 13.575], [2.884, 2.482, 12.309], [0.724, 4.855, 10.77], [0.279, 2.737, 12.325], [5.722, 3.199, 15.705], [3.873, 2.547, 11.048], [4.611, 4.364, 13.624], [9.307, 0.516, 10.286], [7.493, 2.953, 6.33], [7.433, 5.93, 14.253], [7.763, 6.873, 10.776], [9.89, 8.534, 10.505], [1.528, 0.871, 13.802], [9.209, 6.753, 8.697], [0.376, 6.528, 6.878], [5.028, 0.92, 8.947], [9.107, 10.11, 12.548], [9.854, 1.72, 9.361], [5.696, 10.062, 8.447], [9.309, 6.097, 7.248], [1.32, 4.409, 7.86], [5.674, 3.162, 14.121], [6.91, 10.396, 22.336], [1.683, 6.592, 20.262], [1.656, 2.66, 24.102], [5.16, 4.032, 22.626], [3.333, 8.98, 18.313], [-0.371, 6.147, 19.005], [3.412, 6.615, 23.729], [1.715, 9.12, 20.483], [1.66, 4.03, 22.629], [3.382, 7.725, 19.978], [8.659, 9.282, 22.629], [5.112, 9.117, 20.388], [5.163, 5.47, 24.153], [6.922, 2.188, 20.007], [0.047, 7.874, 19.985], [6.909, 7.87, 22.145], [-0.088, 6.617, 23.729], [-0.093, 7.869, 22.145], [8.66, 7.911, 24.102], [6.705, 1.135, 18.062], [1.758, 10.36, 18.612], [5.162, 10.72, 24.152], [1.625, 5.056, 18.881], [3.462, 1.044, 18.436], [5.082, 6.593, 20.245], [8.705, 4.336, 16.908], [1.657, 7.91, 24.104], [8.683, 3.747, 20.528], [1.659, 9.281, 22.63], [6.912, 6.617, 23.728], [3.405, 7.869, 22.146], [7.225, 6.139, 19.144], [-0.09, 1.367, 23.727], [-0.09, 10.394, 22.339], [-0.132, 2.301, 20.127], [8.658, 7.26, 16.427], [5.204, 1.195, 20.15], [5.588, 5.786, 16.952], [-0.094, 2.618, 22.143], [3.437, 3.751, 18.506], [0.917, 1.131, 17.25], [8.659, 4.83, 18.826], [6.762, 7.886, 19.965], [8.66, 10.72, 24.152], [3.404, 2.618, 22.143], [5.151, 5.137, 18.864], [-0.088, 5.146, 22.34], [1.661, 10.719, 24.153], [1.686, 3.761, 20.51], [5.157, 2.662, 24.098], [3.344, 6.231, 18.484], [3.462, 2.393, 20.027], [1.663, 5.469, 24.154], [3.41, 1.368, 23.727], [8.657, 2.662, 24.098], [3.41, 5.145, 22.339], [5.158, 7.911, 24.101], [8.66, 4.032, 22.627], [9.378, 7.746, 13.35], [6.911, 1.368, 23.725], [3.409, 10.394, 22.339], [8.734, 1.23, 19.857], [6.461, 8.704, 18.12], [5.16, 9.282, 22.628], [5.151, 10.31, 18.399], [6.906, 2.621, 22.142], [5.116, 3.762, 20.498], [6.76, 6.934, 15.912], [8.661, 5.47, 24.152], [8.649, 8.637, 20.368], [6.911, 5.147, 22.337], [1.558, 1.224, 20.096], [7.574, 9.557, 14.669], [5.265, 9.886, 14.551], [-0.015, 3.471, 18.525], [3.07, 7.088, 16.099], [1.23, 8.853, 13.891], [6.816, 3.649, 18.588], [5.319, 7.975, 15.051], [4.82, 10.501, 16.297], [1.14, 5.163, 16.911], [9.548, 4.324, 14.59], [9.992, 5.822, 15.959], [8.759, 9.936, 17.213], [-0.067, 2.825, 16.411], [0.353, 8.91, 18.305], [7.296, 2.7, 16.822], [3.333, 2.247, 16.258], [7.168, 3.493, 13.495], [7.308, 1.525, 11.896]]}, "run_times": ["melt and quench of 2 cells with the learned potential PET-MAD, 64 runs (162 atoms): 1,989 to 7,762 s each on 4 vCPUs (AMD EPYC, Intel Xeon).", "r²SCAN relaxation, 128 runs (162 atoms): 109 to 644 s each on 16 vCPUs (AMD EPYC, Intel Xeon).", "HSE06 single point, 4 runs (162 atoms): 524 to 730 s each on 16 vCPUs (AMD EPYC)."]}